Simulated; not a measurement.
{"material": "Pnma Ni₂Si(001) on I4/mmm NbPd₃(112)", "family": "joints between two conductors", "design": {"substrate": "NbPd3", "film": "Ni2Si", "fit": 1}, "method": "One abrupt interface between two stoichiometric slabs in vacuum, at 0 K, with the film strained to the substrate. Indices are on the axes of each space group's standard setting. Each crystal was relaxed beforehand in r²SCAN+rVV10 in VASP. The learned potential PET-MAD ranked its faces and endings, and with D3 chose the arrangement, and but for magnetic metals and some other magnets set the film's thinning and inner displacements and each slab's far face, which DFT holds as they are. r²SCAN+rVV10 in our DFT code (PAW, 480 eV, dipole correction) relaxed up to 6 Å on each side of the interface, and the same atoms of each slab alone, for up to three pairs of endings. The values are those of the pair with the highest work of separation less the cost of its two cuts, which is the potential's less what the bare slabs gain in DFT.", "check_against_measurements": {"summary": "The works were compared with published values for 30 pairs. The 6 pairs of solid elements, whose values rest on estimated surface energies, were 0.27 J/m² off (root mean square), but the 24 of a metal on a carbide, nitride or boride, mostly measured as liquid drops and then raised by 28% (the median by which the solid metals' calculated surface energies exceed their liquids' measured surface tensions), were 1.3 J/m² too high on average, and their differences hardly beat predicting none (1.15 against 1.26 J/m²). The work functions of 41 faces, nearly all of elements, were 0.31 eV off, and 0.11 eV too low on average. Works between other compounds, and the distance, are unchecked. About a fifth of the library was added after this comparison: most of its magnets, ordered alloys and semimetals, every crystal of over 24 atoms, and those with Pr, Nd or a noble gas.", "properties": {"work of separation": {"bar": "missed, with an error in a change of 1.18 J/m², against a bar of 0.45 and 1.44 for predicting no change", "least_change_taken_as_resolved": "1.45 J/m²"}, "contact potential": {"bar": "missed, with an error in a change of 0.41 eV, against a bar of 0.30 and 0.82 for predicting no change", "least_change_taken_as_resolved": "0.45 eV"}}}, "warnings": ["Nothing tests how far the two crystals would react in time, or whether this interface could be grown. Other faces, endings or oxygen contents can give very different values."], "substrate": {"formula": "NbPd3", "space_group": "I4/mmm", "lattice_lengths_A": [3.896, 3.896, 7.995], "face": "(112)", "cells_in_the_ending": 1, "outer_planes_before_relaxing": "NbPd₃, NbPd₃ at 2.3 Å", "on_the_relaxed_bare_face": "each element's outermost atom lies at a depth of 0.0 Å for Pd and 0.3 Å for Nb", "bare_work_function_eV": 4.93}, "film": {"formula": "Ni2Si", "space_group": "Pnma", "lattice_lengths_A": [4.913, 3.698, 6.996], "face": "(001)", "cells_in_the_ending": 1, "outer_planes_before_relaxing": "Si, Ni at 0.4 Å, Ni at 1.2 Å, Si at 1.6 Å", "on_the_relaxed_bare_face": "each element's outermost atom lies at a depth of 0.0 Å for Si and 0.3 Å for Ni", "note": "The lattice lengths are the unstrained crystal's, and the bare levels the strained film's.", "bare_work_function_eV": 5.03}, "fit": "3 cells of Ni₂Si(001) on 2 of NbPd₃(112), with [100] along [11-1], in 53.5 Å² and 120 atoms; the film is strained by −0.7% and −1.2% in the plane and +1.0% along its normal", "values": {"work_of_separation_J_per_m2": 3.94, "shortest_distance_across_A": 2.33, "contact_potential_eV": 0.1}, "standard_errors": {"work_of_separation_J_per_m2": 0.07, "contact_potential_eV": 0.23, "shortest_distance_across_A": 0.03}, "definitions": {"work_of_separation_J_per_m2": "The energy to part the interface into two relaxed slabs, with the film still strained.", "shortest_distance_across_A": "The shortest distance between an atom of the substrate and one of the film.", "contact_potential_eV": "The film's work function less the substrate's, on the bare faces that join.", "standard_errors": "Rough allowances for tied endings, a field in a slab, charge in r²SCAN's bands or a semimetal's gap on the k-mesh. They aren't statistical, and leave out the method's own error."}, "search": ["the learned potential PET-MAD, with D3's dispersion, relaxed 48 placings of 3 pairs of endings, and has a work of separation of 4.21 J/m² for this one", "NbPd₃ ends, before relaxing and in one cell of its face, in NbPd₃, NbPd₃ at 2.3 Å", "Ni₂Si ends, before relaxing and in one cell of its face, in Si, Ni at 0.4 Å, Ni at 1.2 Å, Si at 1.6 Å"], "other_endings": ["in the same DFT with Ni₂Si ending in Ni, Si at 0.4 Å, Ni at 1.0 Å, Ni at 1.6 Å, which ranks 0.05 J/m² behind: contact potential −0.36 eV and work of separation 3.81 J/m², with a bare work function of 4.57 eV for Ni₂Si and Ni–Nb nearest across (its joined cell's furthest atom, of Nb, moved 0.33 Å)", "in the same DFT with Ni₂Si ending in Ni, Si at 0.6 Å, Ni at 1.0 Å, Ni at 1.9 Å, which ranks 0.24 J/m² behind: contact potential −0.19 eV and work of separation 3.68 J/m², with a bare work function of 4.74 eV for Ni₂Si and Si–Pd nearest across (its joined cell's furthest atom, of Ni, moved 0.31 Å)", "another pair of endings ties with the first, in this ranking or in the potential's alone, so its values could have come first"], "bonding": "shortest distance across 2.33 Å (Si–Pd, the film's atom first); contacts within 1.17 times their covalent radii and 0.7 Å of both atoms' shortest: Si–Pd 15.0 per nm² at 2.33–2.85 Å, Ni–Nb 7.5 per nm² at 2.52–3.13 Å, Si–Nb 7.5 per nm² at 2.60–2.97 Å, Ni–Pd 15.0 per nm² at 2.62–2.85 Å", "structure": {"cell_A": [[4.855, 0.0, 0.0], [0.0, 11.02, 0.0], [0.0, 0.0, 40.32]], "symbols": "Nb Pd Pd Pd Nb Pd Pd Pd Nb Pd Pd Pd Nb Pd Pd Pd Nb Pd Pd Pd Nb Pd Pd Pd Nb Pd Pd Pd Nb Pd Pd Pd Nb Pd Pd Pd Nb Pd Pd Pd Nb Pd Pd Pd Nb Pd Pd Pd Ni Ni Si Ni Ni Si Ni Ni Si Ni Ni Si Ni Ni Si Ni Ni Si Ni Ni Si Ni Ni Si Ni Ni Si Ni Ni Si Ni Ni Si Ni Ni Si Ni Ni Si Ni Ni Si Ni Ni Si Ni Ni Si Ni Ni Si Ni Ni Si Ni Ni Si Ni Ni Si Ni Ni Si Ni Ni Si Ni Ni Si Ni Ni Si", "substrate_atoms": 48, "positions_from_the_learned_potential_A": [[1.92, 2.76, 7.28], [1.9, 5.51, 7.05], [4.29, 1.38, 7.11], [4.29, 4.14, 7.11], [3.44, 11.02, 9.28], [3.48, 2.75, 9.36], [1.03, 4.13, 9.38], [1.03, 1.38, 9.38], [0.16, 2.76, 11.63], [0.16, -0.0, 11.63], [2.59, 1.38, 11.63], [2.59, 4.13, 11.63], [1.7, 0.0, 13.84], [1.7, 2.76, 13.86], [4.13, 4.14, 13.89], [4.12, 1.37, 13.9], [3.26, 2.76, 16.15], [3.21, 0.0, 16.2], [0.86, 1.4, 16.11], [0.83, 4.15, 16.13], [0.02, 0.01, 18.2], [4.78, 2.71, 18.34], [2.37, 4.19, 18.34], [2.36, 1.4, 18.6], [1.92, 8.27, 7.28], [1.9, 0.0, 7.05], [4.29, 6.89, 7.11], [4.29, 9.65, 7.11], [3.44, 5.51, 9.28], [3.48, 8.26, 9.36], [1.03, 9.64, 9.38], [1.03, 6.89, 9.38], [0.16, 8.27, 11.63], [0.16, 5.51, 11.63], [2.59, 6.89, 11.63], [2.59, 9.64, 11.63], [1.71, 5.51, 13.9], [1.7, 8.26, 13.87], [4.12, 9.65, 13.9], [4.13, 6.89, 13.89], [3.26, 8.26, 16.14], [3.27, 5.51, 16.17], [0.83, 6.88, 16.13], [0.86, 9.63, 16.11], [4.84, 5.52, 18.8], [4.78, 8.31, 18.34], [2.36, 9.63, 18.6], [2.37, 6.84, 18.35], [4.4, 9.2, 33.27], [2.01, 9.2, 32.82], [0.76, 7.36, 32.49], [3.38, 7.36, 31.93], [0.19, 9.2, 31.0], [2.78, 9.2, 30.68], [1.56, 7.36, 30.02], [3.99, 7.36, 29.45], [0.35, 9.2, 28.75], [2.64, 9.19, 28.39], [1.02, 7.36, 27.55], [3.29, 7.35, 27.17], [4.5, 9.19, 26.5], [2.07, 9.19, 25.92], [0.88, 7.34, 25.24], [3.45, 7.33, 24.88], [0.24, 9.19, 24.04], [2.81, 9.18, 23.7], [1.62, 7.35, 22.95], [4.04, 7.34, 22.46], [0.31, 9.2, 21.72], [2.59, 9.22, 21.42], [1.05, 7.39, 20.52], [3.53, 7.54, 20.25], [4.4, 1.85, 33.27], [2.01, 1.85, 32.82], [0.76, 0.01, 32.49], [3.38, 0.01, 31.93], [0.19, 1.85, 31.0], [2.78, 1.85, 30.68], [1.56, 0.01, 30.02], [3.99, 0.01, 29.45], [0.35, 1.85, 28.75], [2.64, 1.84, 28.39], [1.02, 0.02, 27.55], [3.29, 0.0, 27.17], [4.5, 1.84, 26.5], [2.07, 1.84, 25.92], [0.87, 0.01, 25.26], [3.45, 0.01, 24.9], [0.24, 1.85, 24.04], [2.81, 1.86, 23.7], [1.61, 0.01, 22.99], [4.04, 0.01, 22.51], [0.31, 1.84, 21.72], [2.6, 1.82, 21.42], [0.97, 0.01, 20.52], [3.42, 0.01, 20.32], [4.4, 5.52, 33.27], [2.01, 5.52, 32.82], [0.76, 3.69, 32.49], [3.38, 3.69, 31.93], [0.19, 5.52, 31.0], [2.78, 5.52, 30.68], [1.56, 3.69, 30.02], [3.99, 3.68, 29.45], [0.35, 5.52, 28.75], [2.64, 5.52, 28.39], [1.02, 3.69, 27.55], [3.29, 3.68, 27.17], [4.5, 5.52, 26.5], [2.07, 5.52, 25.92], [0.88, 3.69, 25.24], [3.45, 3.7, 24.88], [0.25, 5.52, 23.98], [2.81, 5.52, 23.57], [1.62, 3.69, 22.95], [4.04, 3.69, 22.46], [0.39, 5.52, 21.62], [2.76, 5.52, 21.12], [1.05, 3.65, 20.52], [3.53, 3.5, 20.25]], "relaxed_positions_A": [[1.92, 2.76, 7.28], [1.9, 5.51, 7.05], [4.29, 1.38, 7.11], [4.29, 4.14, 7.11], [3.44, 11.02, 9.28], [3.48, 2.75, 9.36], [1.03, 4.13, 9.38], [1.03, 1.38, 9.38], [0.16, 2.76, 11.63], [0.16, 0.0, 11.63], [2.59, 1.38, 11.63], [2.59, 4.13, 11.63], [1.72, 0.0, 13.85], [1.7, 2.76, 13.87], [4.13, 4.13, 13.89], [4.13, 1.37, 13.9], [3.28, 2.77, 16.13], [3.22, 0.0, 16.22], [0.87, 1.39, 16.12], [0.85, 4.15, 16.12], [0.08, 0.0, 18.22], [4.81, 2.74, 18.34], [2.38, 4.18, 18.35], [2.39, 1.41, 18.65], [1.92, 8.27, 7.28], [1.9, 0.0, 7.05], [4.29, 6.89, 7.11], [4.29, 9.65, 7.11], [3.44, 5.51, 9.28], [3.48, 8.26, 9.36], [1.03, 9.64, 9.38], [1.03, 6.89, 9.38], [0.16, 8.27, 11.63], [0.16, 5.51, 11.63], [2.59, 6.89, 11.63], [2.59, 9.64, 11.63], [1.72, 5.51, 13.89], [1.7, 8.26, 13.87], [4.13, 9.65, 13.9], [4.13, 6.89, 13.89], [3.28, 8.25, 16.13], [3.29, 5.51, 16.16], [0.85, 6.87, 16.12], [0.87, 9.63, 16.12], [4.86, 5.51, 18.75], [4.81, 8.29, 18.34], [2.39, 9.62, 18.65], [2.38, 6.84, 18.35], [4.39, 9.2, 33.33], [2.0, 9.2, 32.88], [0.74, 7.36, 32.54], [3.36, 7.36, 31.98], [0.17, 9.19, 31.06], [2.77, 9.19, 30.74], [1.55, 7.36, 30.07], [3.98, 7.36, 29.5], [0.34, 9.2, 28.81], [2.62, 9.19, 28.44], [1.0, 7.36, 27.61], [3.28, 7.35, 27.22], [4.49, 9.19, 26.55], [2.06, 9.19, 25.97], [0.84, 7.34, 25.3], [3.43, 7.32, 24.91], [0.24, 9.18, 24.08], [2.84, 9.18, 23.73], [1.63, 7.35, 23.03], [4.05, 7.33, 22.44], [0.36, 9.19, 21.78], [2.61, 9.21, 21.45], [1.08, 7.37, 20.56], [3.55, 7.56, 20.24], [4.39, 1.85, 33.33], [2.0, 1.85, 32.88], [0.74, 0.01, 32.54], [3.36, 0.01, 31.98], [0.17, 1.85, 31.06], [2.77, 1.85, 30.74], [1.55, 0.01, 30.07], [3.98, 0.01, 29.5], [0.34, 1.85, 28.81], [2.62, 1.84, 28.44], [1.0, 0.02, 27.61], [3.28, 0.0, 27.22], [4.49, 1.84, 26.55], [2.06, 1.84, 25.97], [0.84, 0.01, 25.31], [3.44, 0.0, 24.95], [0.24, 1.85, 24.08], [2.84, 1.85, 23.73], [1.62, 0.0, 23.08], [4.05, 0.0, 22.52], [0.36, 1.84, 21.78], [2.61, 1.82, 21.45], [0.98, 0.0, 20.57], [3.43, 0.0, 20.35], [4.39, 5.52, 33.33], [2.0, 5.52, 32.88], [0.74, 3.69, 32.54], [3.36, 3.68, 31.98], [0.17, 5.52, 31.06], [2.77, 5.52, 30.74], [1.55, 3.68, 30.07], [3.98, 3.68, 29.5], [0.34, 5.52, 28.81], [2.62, 5.52, 28.44], [1.0, 3.69, 27.61], [3.28, 3.67, 27.22], [4.49, 5.51, 26.55], [2.06, 5.52, 25.97], [0.84, 3.69, 25.3], [3.43, 3.71, 24.91], [0.26, 5.52, 24.03], [2.86, 5.51, 23.57], [1.63, 3.68, 23.03], [4.05, 3.7, 22.44], [0.47, 5.51, 21.68], [2.81, 5.51, 21.12], [1.08, 3.66, 20.56], [3.55, 3.47, 20.24]], "largest_force_eV_per_A": 0.011}, "run_times": ["structure search with the learned potential PET-MAD and D3 (120 atoms): 374 s on 16 vCPUs (AMD EPYC).", "r²SCAN+rVV10 relaxation of a slab in our DFT code, 7 runs (48 to 120 atoms): 66 to 591 s each on 16 vCPUs (AMD EPYC).", "r²SCAN+rVV10 single point of a slab in our DFT code, 7 runs (48 to 120 atoms): 96 to 568 s each on 16 vCPUs (AMD EPYC)."]}